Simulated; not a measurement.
{"formula": "Mg6RuO8", "space_group": "Fm-3m", "property": "orbital make-up of the electronic states", "method": {"name": "r²SCAN, with Löwdin's projections of the states", "program": "our DFT code", "known_error": "In our tests on 61 crystals, our DFT code and VASP agreed within 0.05 eV on a centre and 1 point on a share nine times in ten, but another choice of orbitals often changes a share by 10 to 60% of itself, and typically moves a centre by 0.1 eV, or by 0.3 for an early metal's d and 0.7 for a metal's p."}, "notes": ["Our DFT code projects the states on free atoms' orbitals, made orthogonal by Löwdin's method, and our own script averages over energy, so counts and shares are approximate.", "A shell's centre is the mean energy of the middle 80% of its filled states, over all its element's atoms, and its marks are the means around their 10% and 90% points. Its count includes its share of the bonds, so a formally empty shell has one too.", "What a shell has below the lowest energy that is counted, as in the 2s bands of N, O and F, is left out, so its count can be short.", "Energies are from the valence-band top, and states are counted down to −12 eV. A shell may have gaps between its marks, so its centre is a mean and needn't be a level. Weight in a distant band can pull a mark far out, and the centre too.", "The shares of the highest filled and the lowest empty state are means over any states that are degenerate with them. Those within 0.3 eV can differ, since a flatter band nearby can outweigh that state.", "The rest of the states lies in shells that aren't named, such as most elements' outer s, or in no orbital, as between the atoms. Most metals' empty p shells aren't projected on, so their neighbours' counts and shares take in part of that weight.", "The remaining notes are on the crystal's structure and ground state.", "r²SCAN can choose the wrong magnetic order, or give one to a crystal that really has none."], "caution": "The crystal's structure or ground state is in some doubt; see the notes after the results.", "values": {"filled_shells": {"Ru 4d": {"electrons_per_atom": 5.9, "centre_eV": -4.19, "lower_mark_eV": -7.2, "upper_mark_eV": -0.5}, "O 2p": {"electrons_per_atom": 5.3, "centre_eV": -4.35, "lower_mark_eV": -6.5, "upper_mark_eV": -2.8}}, "shares_within_0.3_eV_of_the_valence_band_top_percent": {"Ru 4d": 66, "O 2p": 30, "the rest": 3}, "shares_within_0.3_eV_of_the_conduction_band_bottom_percent": {"Ru 4d": 72, "O 2p": 24, "the rest": 4}, "shares_of_the_highest_filled_state_percent": {"Ru 4d": 65, "O 2p": 33, "the rest": 2}, "shares_of_the_lowest_empty_state_percent": {"Ru 4d": 73, "O 2p": 22, "the rest": 5}}, "structure": {"cell": {"a": 8.447}, "sites": [["Mg", "24d", 0, 0.25, 0.25], ["Ru", "4a", 0, 0, 0], ["O", "8c", 0.25, 0.25, 0.25], ["O", "24e", 0.2369, 0, 0]], "relaxed_in": "r²SCAN", "starting_structure": "a calculated one, made by putting other elements into a structure from the Materials Project or the Crystallography Open Database and relaxing it with the learned potential PET-OMat"}, "ground_state": {"method": "r²SCAN", "program": "our DFT code", "energy_above_hull_meV_per_atom": 38, "magnetic_order": "antiferromagnetic"}, "notes_on_the_results": {"notes": ["The remaining notes are on the crystal's structure and ground state.", "In its magnetic order, a distortion strains the crystal by up to 0.7% and shifts atoms by up to 0.03 Å, which is averaged out in the structure that is given.", "Without a U, the gap in r²SCAN of a compound with moments on an open d shell can be several times too narrow.", "The ground state leaves out spin–orbit coupling, which is strong on Ru, and can change or remove the moments, and with them the order and any gap."]}, "run_times": {"this_property": ["Our DFT code, r²SCAN single point with density of states (30 atoms, 100 k-points, 700-point k-mesh for the density of states, spin-polarised): 51 s on 16 vCPUs (AMD EPYC)."]}}